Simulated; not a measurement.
{"formula": "Mg3ZnBi", "space_group": "P2_1/m", "property": "electric field gradients and quadrupole couplings", "method": {"name": "r²SCAN", "program": "dft", "known_error": "In our tests on 74 crystals, 83 quadrupole couplings of various elements lay typically 10% from the measured ones, and within 25% four times in five, though small ones can be far off."}, "notes": ["The gradients are for atoms at rest. Vzz is the tensor's principal value of largest size. A coupling is the size of eQVzz/h, for the isotope's tabulated quadrupole moment Q (Stone, IAEA, INDC(NDS)-0833, 2021, and for Bi arXiv:2503.19488). A site's number counts its element's sites in the structure's order. The gradients are calculated with harder PAW data than usual, which can change the gradients at elements other than Bi by about a tenth.", "Spin–orbit coupling is left out, which can move the gradients at and beside Bi. In our tests it moved some heavy elements' by next to nothing, and Bi's in Bi₂Se₃ by over half."], "caution": "Some of these results are doubtful; see the notes after them.", "values": {"sites": {"Mg1": {"Vzz_1e21_V_per_m2": -1.15, "asymmetry": 0.64, "isotope": "25Mg", "quadrupole_coupling_size_MHz": 5.55, "highest_NQR_line_MHz": 1.56}, "Mg2": {"Vzz_1e21_V_per_m2": -0.66, "asymmetry": 0.73, "isotope": "25Mg", "quadrupole_coupling_size_MHz": 3.16, "highest_NQR_line_MHz": 0.874}, "Mg3": {"Vzz_1e21_V_per_m2": 0.83, "asymmetry": 0.39, "isotope": "25Mg", "quadrupole_coupling_size_MHz": 4.0, "highest_NQR_line_MHz": 1.17}, "Zn": {"Vzz_1e21_V_per_m2": 5.08, "asymmetry": 0.63, "isotope": "67Zn", "quadrupole_coupling_size_MHz": 15.0, "highest_NQR_line_MHz": 4.22}, "Bi": {"Vzz_1e21_V_per_m2": 26.8, "asymmetry": 0.65, "Vzz_axis": "towards a neighbouring Mg", "isotope": "209Bi", "quadrupole_coupling_size_MHz": 274, "highest_NQR_line_MHz": 44.1}}}, "structure": {"cell": {"a": 7.573, "b": 4.379, "c": 7.574, "beta": 113.8}, "sites": [["Mg", "2e", 0.0595, 0.25, 0.1637], ["Mg", "2e", 0.6155, 0.25, 0.8279], ["Mg", "2e", 0.792, 0.25, 0.4828], ["Zn", "2e", 0.4129, 0.25, 0.4359], ["Bi", "2e", 0.2025, 0.25, 0.8243]], "relaxed_in": "r²SCAN", "starting_structure": "a calculated one from the Alexandria database"}, "ground_state": {"method": "r²SCAN", "program": "dft", "energy_above_hull_meV_per_atom": 88, "magnetic_order": "none"}, "notes_on_the_results": {"notes": ["By Löwdin's projections, Bi's p orbital along the axis of Vzz holds 1.51 electrons, and the two across it 1.60 each on average. These counts move charge from anions to cations, so they compare only between sites with like neighbours, and to about 0.03 electron. In our tests an imbalance of under 0.2 electron followed the gradient poorly.", "At Mg1, Mg2, Mg3 and Zn, a coarser mesh of k-points may change the gradient by up to a quarter, or by 0.04 × 10²¹ V/m² where it is small."]}, "run_times": {"this_property": ["r²SCAN single point with electric field gradients, 2 runs (10 atoms, 800 eV cutoff): 26 s (840 k-points) and 1.9 min (1,800 k-points) on 16 vCPUs (AMD EPYC).", "r²SCAN single point (10 atoms, 384 k-points): 17 s on 16 vCPUs (AMD EPYC).", "Together these used 42 vCPU-minutes."]}}